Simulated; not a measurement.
{"material": "amorphous Hf₄₁Al₃₄Si₂₅ oxide", "family": "amorphous high-κ oxides", "design": {"base": "Hf", "second": "Al", "second_percent": 34, "third": "Si", "third_percent": 25, "fourth": null, "fourth_percent": 0, "nitrogen": 0}, "nominal_atomic_percent": {"Al": 12.01, "Hf": 14.49, "O": 64.66, "Si": 8.83}, "method": "One cell of this glass, which learned potentials quenched from the melt and DFT then relaxed. One cell's values scatter about the glass's. Springs kept the hot anions from pairing. So fast a quench leaves more disorder than a real glass has, and the composition may really crystallise or unmix. VASP then calculated the cells in r²SCAN+rVV10 at one k-point, without spin. A cell counts as relaxed if no force is over 0.15 eV/Å. A learned potential proposes how the ions follow a strain or a field, and directions in which it slides are pinned. That can leave one cell's modulus a fifth too high. The moduli are Voigt's averages, an upper bound. Neighbours are counted within 1.32 times the cation's usual distance to its three nearest anions, and their means are over the cations. The mean bond length averages each kind of bond's median. The formation energy is from the elements' crystals and molecules, whose runs had their own cutoff and k-meshes, with no correction. The electrons' responses are plain r²SCAN's. The spectrum is of independent electrons on a finer mesh, with the empty bands raised by HSE06's shift. Tauc's line is fitted where α is 30,000 to 200,000 per cm, and no gap is given where it ends well below the cells' lowest transitions. The index is at 633 nm, from ε∞ in a finite field, with that spectrum's dispersion.", "check_against_measurements": {"summary": "Against measurements on dense films and bulk glasses of oxides and oxynitrides, this method's mean error, and its root-mean-square error in a change, were: density 1% low and 5% (45 cases); Young's modulus 18% low and 21% (29 cases); index 1% high and 3% (34 cases); dielectric constant κ 3% low and 37% (76 cases); Tauc gap 13% low and 23% (31 cases, and 1 with no value). Over amorphous materials of all sorts, they were 1% high and 2% for 50 bond lengths, and 1% high and 13% for 53 coordination numbers. No formation energy or thermal conductivity was compared.", "properties": {"density": {"bar": "met", "least_change_taken_as_resolved": "12%"}, "Young's modulus": {"bar": "missed, with an error in a change of 21% (23% among films), against a bar of 11% and 64% for predicting no change", "least_change_taken_as_resolved": "26%"}, "refractive index": {"bar": "missed, with an error in a change of 4.1% among films, against a bar of 3.5% and 19% for predicting no change", "least_change_taken_as_resolved": "7%"}, "dielectric constant κ": {"bar": "missed, with an error in a change of 37% (45% among films), against a bar of 15% and 90% for predicting no change", "least_change_taken_as_resolved": "57%"}, "Tauc gap": {"bar": "missed, with an error in a change of 23%, against a bar of 9% and 39% for predicting no change", "least_change_taken_as_resolved": "26%"}, "mean bond length": {"bar": "missed, with an error in a change of 2.7% among films, against a bar of 2% and 22% for predicting no change", "least_change_taken_as_resolved": "4%"}, "mean coordination number": {"bar": "missed, with an error in a change of 13% (15% among films), against a bar of 10% and 69% for predicting no change", "least_change_taken_as_resolved": "17%"}}}, "atoms_in_the_cell": {"Al": 12, "Hf": 15, "O": 66, "Si": 9}, "density_g_per_cm3": 6.24, "youngs_modulus_gpa": 141.753, "mean_coordination": 5.417, "mean_bond_length_angstrom": 1.951, "formation_energy_ev_per_atom": -3.348, "static_dielectric_constant": 13.397, "refractive_index": 1.877, "tauc_gap_ev": 5.719, "bulk_modulus_gpa": 130.6, "shear_modulus_gpa": 53.731, "electronic_dielectric_constant": 3.446, "hse06_gap_between_levels_at_gamma_ev": 5.401, "failures": [], "structure_from_the_learned_potential": {"cubic_cell_side_angstrom": 10.478, "positions_angstrom": {"Al": [[8.232, 8.517, 3.857], [1.254, 3.416, 1.636], [0.002, 7.738, 8.837], [0.513, 3.487, 8.178], [6.252, 3.672, 8.798], [3.397, 2.352, 8.73], [6.072, 3.504, 3.094], [2.757, 8.346, 8.31], [0.633, 0.433, 7.627], [3.573, 1.448, 0.789], [9.566, 4.839, 0.133], [4.077, 8.742, 5.421]], "Hf": [[2.862, 5.412, 8.255], [5.587, 8.309, 8.621], [8.36, 9.048, 0.13], [6.632, 7.057, 5.76], [7.888, 4.03, 5.622], [6.825, 6.062, 1.016], [6.332, 10.354, 2.44], [0.5, 2.666, 4.93], [0.938, 8.651, 5.427], [9.704, 5.616, 3.271], [7.248, 1.02, 5.112], [1.168, 10.294, 0.117], [4.437, 3.808, 5.922], [1.896, 6.605, 1.075], [9.32, 1.945, 0.194]], "O": [[2.145, 3.548, 8.824], [7.619, 4.079, 7.721], [10.091, 9.96, 6.507], [0.304, 6.718, 4.87], [0.837, 4.845, 0.628], [0.449, 6.786, 2.345], [3.095, 6.186, 2.618], [3.081, 3.116, 1.589], [2.615, 0.419, 1.868], [2.675, 1.069, 9.774], [4.005, 9.388, 8.941], [4.705, 4.042, 8.007], [7.676, 0.578, 0.695], [4.621, 9.32, 2.52], [9.98, 10.446, 1.436], [10.238, 0.704, 9.24], [0.616, 3.86, 3.206], [6.75, 9.561, 4.274], [2.436, 8.955, 3.927], [6.701, 9.944, 9.276], [2.684, 8.255, 6.464], [2.709, 2.441, 5.057], [5.201, 0.691, 0.677], [8.074, 6.761, 4.018], [0.52, 2.188, 7.032], [9.922, 9.194, 3.833], [8.327, 0.726, 3.289], [7.599, 4.175, 3.614], [9.943, 4.518, 5.256], [1.3, 9.405, 8.624], [4.685, 4.48, 3.871], [8.869, 2.227, 5.348], [0.443, 1.11, 3.74], [3.106, 5.144, 6.314], [1.861, 0.206, 6.262], [8.726, 5.957, 1.38], [4.68, 7.168, 4.681], [5.62, 4.158, 1.442], [6.838, 6.785, 7.826], [7.777, 8.797, 2.068], [5.678, 6.559, 2.482], [9.726, 3.484, 9.347], [8.284, 8.354, 5.831], [9.252, 6.101, 9.209], [4.245, 0.049, 5.217], [3.869, 1.832, 7.133], [3.547, 5.353, 0.062], [5.493, 8.535, 6.587], [10.265, 8.433, 0.01], [5.967, 1.729, 3.193], [0.73, 5.039, 7.373], [6.792, 7.699, 10.36], [6.853, 2.139, 9.357], [4.461, 2.834, 10.11], [8.695, 5.884, 6.678], [4.08, 6.96, 8.402], [6.921, 5.061, 9.711], [7.607, 0.175, 6.863], [0.735, 1.978, 0.82], [8.845, 8.733, 8.457], [6.245, 2.644, 5.675], [6.121, 5.158, 5.827], [1.696, 6.964, 9.261], [0.236, 7.442, 7.076], [2.297, 8.642, 1.167], [8.95, 3.514, 1.226]], "Si": [[6.428, 0.806, 10.09], [8.623, 9.419, 6.996], [10.34, 5.962, 6.301], [9.823, 0.17, 3.056], [4.47, 6.108, 3.434], [3.021, 9.413, 2.463], [7.938, 5.649, 8.271], [3.173, 1.053, 5.857], [4.154, 4.036, 0.718]]}}, "structure_relaxed_by_dft": {"cubic_cell_side_angstrom": 10.467, "positions_angstrom": {"Al": [[8.227, 8.502, 3.865], [1.247, 3.404, 1.625], [10.454, 7.715, 8.827], [0.514, 3.485, 8.178], [6.221, 3.663, 8.815], [3.403, 2.368, 8.713], [6.066, 3.499, 3.089], [2.754, 8.337, 8.317], [0.636, 0.435, 7.62], [3.581, 1.45, 0.796], [9.554, 4.836, 0.127], [4.064, 8.732, 5.416]], "Hf": [[2.863, 5.415, 8.216], [5.589, 8.306, 8.624], [8.376, 9.032, 0.143], [6.612, 7.062, 5.756], [7.878, 4.032, 5.617], [6.819, 6.065, 1.027], [6.333, 10.33, 2.441], [0.494, 2.665, 4.92], [0.936, 8.639, 5.428], [9.695, 5.601, 3.264], [7.24, 1.026, 5.103], [1.182, 10.297, 0.117], [4.433, 3.806, 5.899], [1.883, 6.608, 1.055], [9.294, 1.941, 0.186]], "O": [[2.145, 3.555, 8.819], [7.57, 4.075, 7.711], [10.082, 9.946, 6.512], [0.306, 6.702, 4.862], [0.837, 4.834, 0.617], [0.446, 6.78, 2.331], [3.078, 6.183, 2.609], [3.078, 3.115, 1.563], [2.624, 0.423, 1.872], [2.689, 1.089, 9.765], [3.997, 9.351, 9.008], [4.689, 4.042, 7.983], [7.674, 0.564, 0.713], [4.625, 9.286, 2.497], [9.972, 10.416, 1.43], [10.222, 0.708, 9.228], [0.614, 3.855, 3.198], [6.747, 9.546, 4.283], [2.443, 8.944, 3.931], [6.703, 9.942, 9.266], [2.678, 8.254, 6.473], [2.71, 2.434, 5.034], [5.207, 0.709, 0.686], [8.069, 6.745, 4.019], [0.532, 2.186, 7.03], [9.917, 9.181, 3.84], [8.321, 0.71, 3.29], [7.594, 4.166, 3.61], [9.928, 4.512, 5.252], [1.309, 9.416, 8.616], [4.676, 4.475, 3.857], [8.869, 2.223, 5.341], [0.451, 1.11, 3.73], [3.09, 5.144, 6.274], [1.852, 0.202, 6.243], [8.723, 5.954, 1.373], [4.658, 7.162, 4.684], [5.618, 4.16, 1.446], [6.821, 6.78, 7.818], [7.774, 8.775, 2.077], [5.668, 6.556, 2.491], [9.702, 3.485, 9.331], [8.277, 8.339, 5.836], [9.242, 6.095, 9.199], [4.244, 0.048, 5.195], [3.859, 1.825, 7.121], [3.544, 5.365, 0.055], [5.476, 8.54, 6.59], [10.273, 8.409, 0.012], [5.972, 1.721, 3.194], [0.727, 5.034, 7.367], [6.791, 7.692, 10.35], [6.89, 2.148, 9.377], [4.491, 2.861, 10.077], [8.676, 5.865, 6.672], [4.082, 6.949, 8.378], [6.914, 5.057, 9.712], [7.601, 0.18, 6.856], [0.728, 1.96, 0.818], [8.833, 8.721, 8.461], [6.229, 2.65, 5.661], [6.108, 5.16, 5.801], [1.69, 6.965, 9.242], [0.221, 7.435, 7.067], [2.285, 8.641, 1.169], [8.956, 3.511, 1.234]], "Si": [[6.436, 0.808, 10.089], [8.612, 9.41, 6.999], [10.326, 5.954, 6.293], [9.822, 0.162, 3.05], [4.45, 6.104, 3.433], [3.025, 9.4, 2.462], [7.917, 5.638, 8.269], [3.167, 1.05, 5.837], [4.157, 4.048, 0.71]]}}, "run_times": ["melt and quench on the learned potential PET-MAD-S 1.6 (with VASP's single points, to correct its pressure), 6 runs (99 to 102 atoms): 3,502 to 6,251 s each on 4 vCPUs (AMD EPYC, Intel Xeon).", "r²SCAN+rVV10 relaxation in VASP, 6 runs (99 to 102 atoms): 210 to 497 s each on 16 vCPUs (AMD EPYC, Intel Xeon).", "r²SCAN response to a field in VASP, 4 runs (99 to 102 atoms): 701 to 1,270 s each on 16 vCPUs (AMD EPYC, Intel Xeon).", "r²SCAN+rVV10 force constants in VASP, 4 runs (99 to 102 atoms): 442 to 720 s each on 16 vCPUs (AMD EPYC, Intel Xeon).", "r²SCAN+rVV10 elastic constants in VASP, 6 runs (99 to 102 atoms): 431 to 1,084 s each on 16 vCPUs (AMD EPYC, Intel Xeon).", "HSE06 levels in VASP, 4 runs (99 to 102 atoms): 83 to 154 s each on 16 vCPUs (AMD EPYC, Intel Xeon).", "r²SCAN optical spectrum in VASP, 4 runs (99 to 102 atoms): 572 to 637 s each on 16 vCPUs (AMD EPYC).", "r²SCAN response to a field in VASP (again, by damped steps, as the Born charges had missed their sum rule) (99 atoms): 1,523 s on 16 vCPUs (AMD EPYC)."]}